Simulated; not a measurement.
{"formula": "Cu2ZrSe2S", "space_group": "C2/m", "property": "dielectric response", "method": {"name": "r²SCAN perturbation theory, at 0 K", "program": "dft", "known_error": "In our tests against measurements, in r²SCAN, electronic permittivities over 5, in transition metals' compounds, were typically 16% too high (12 crystals), and static ones under 20 in those compounds were 13% off (10, mostly measured at room temperature)."}, "notes": ["In our tests on crystals that have gaps under 1.5 eV and no Pb or Bi, the electronic permittivity was up to 40% off.", "Our six compounds of Cu had electronic permittivities 15 to 38% too high.", "The indices and the reflectance, at normal incidence, hold well below the gap and above the vibrations, and the polarisability is by Clausius and Mossotti's relation. A single permittivity is a mean over directions, and the single index and the reflectance follow from the mean electronic permittivity. The principal indices are listed lowest first, and the birefringence is their spread.", "Tensors have x along a and y in the plane of a and b, and a Born tensor is that of the atom at its site's listed position, with a row for each direction of the field. An element's sites are numbered in the structure's order.", "The listed frequencies are harmonic, at Γ and transverse, with each degenerate set given once. Stability away from Γ wasn't calculated.", "The remaining notes are on the crystal's structure and ground state.", "r²SCAN puts Cu's and Ag's filled d levels too high, so such a compound's gap is typically 0.6 to 1.1 eV too narrow, and can close."], "caution": "Some of these results are doubtful; see the notes after them.", "structure": {"cell": {"a": 18.924, "b": 3.849, "c": 6.81, "beta": 96.5}, "sites": [["Cu", "4i", 0.0419, 0, 0.1677], ["Cu", "4i", 0.2906, 0, 0.5628], ["Zr", "4i", 0.3558, 0, 0.9564], ["Se", "4i", 0.2459, 0, 0.2183], ["Se", "4i", 0.4182, 0, 0.6383], ["S", "4i", 0.083, 0, 0.8566]], "relaxed_in": "r²SCAN", "starting_structure": "a calculated one from the Open Quantum Materials Database"}, "values": {"static_permittivity": 14.9, "electronic_permittivity": 9.97, "ionic_permittivity": 4.94, "refractive_index": 3.16, "principal_refractive_indices": [2.887, 3.191, 3.375], "birefringence": 0.488, "reflectance_below_the_gap": 0.269, "electronic_polarisability_Å3_per_formula_unit": 22.0, "static_permittivity_tensor": [[11.7, 0, 0.9], [0, 22.2, 0], [0.9, 0, 10.9]], "electronic_permittivity_tensor": [[9.44, 0, 0.9], [0, 11.4, 0], [0.9, 0, 9.08]], "born_charges_e": [{"site": "Cu1", "mean": 0.32, "tensor": [[0.38, 0, 0.37], [0, 0.18, 0], [0.07, 0, 0.41]]}, {"site": "Cu2", "mean": 0.81, "tensor": [[0.57, 0, -0.13], [0, 1.07, 0], [0.06, 0, 0.78]]}, {"site": "Zr", "mean": 4.21, "tensor": [[3.58, 0, -0.02], [0, 5.88, 0], [0.02, 0, 3.17]]}, {"site": "Se1", "mean": -2.38, "tensor": [[-1.98, 0, 0.27], [0, -3.03, 0], [-0.06, 0, -2.13]]}, {"site": "Se2", "mean": -1.03, "tensor": [[-1.22, 0, 0.32], [0, -0.84, 0], [0.17, 0, -1.04]]}, {"site": "S", "mean": -1.93, "tensor": [[-1.34, 0, -0.79], [0, -3.26, 0], [-0.26, 0, -1.18]]}], "infrared_active_frequencies_cm-1": [52, 70, 95, 117, 118, 132, 153, 182, 200, 201, 210, 240, 255, 277, 328], "permittivity_that_each_adds": [0.0, 0.03, 0.17, 0.05, 2.38, 0.03, 0.06, 0.13, 0.04, 0.36, 0.14, 0.08, 0.24, 1.01, 0.22], "other_optical_frequencies_cm-1": [47, 71, 81, 100, 116, 119, 129, 146, 148, 155, 174, 199, 206, 224, 252, 268, 276, 326], "highest_polar_longitudinal_frequency_cm-1": 339}, "ground_state": {"method": "r²SCAN", "program": "dft", "energy_above_hull_meV_per_atom": 0, "magnetic_order": "none"}, "notes_on_the_results": {"notes": ["The k-mesh may be coarse for the vibrations. It wasn't refined further, since a small error in their forces would change the static permittivity by under 4%.", "The least direct gap is only 0.79 eV in r²SCAN, whose gaps are usually too narrow, so the electronic permittivity and the figures that grow with it may be too large. In our tests r²SCAN's ε∞ was 7% above measurement in GaAs, but 29% in Cu₂O, whose band edge has d states.", "Of the 4.94 that the ions add to the mean permittivity, 2.38 comes from the vibration at 118 cm⁻¹ (kinetic energy 48% Se and 38% Zr) and 1.01 from that at 277 cm⁻¹ (79% S and 20% Zr). The lowest vibration that adds 0.1 or more is at 95 cm⁻¹ (48% Se, 33% Cu and 14% Zr), and adds 0.17. The polar vibrations' mean frequency, weighted by what each adds and taken over inverse squares, is 145 cm⁻¹.", "The lowest optical vibration's kinetic energy is 36% Se, 34% Cu and 24% Zr, and the highest one's 76% S and 22% Zr.", "The structure's symmetry forbids piezoelectricity."]}, "run_times": {"this_property": ["r²SCAN DFPT Γ-point phonons, permittivity and Born charges with their ground state (12 atoms, 160 k-points, 640-point k-mesh for the density and further k-points of its own for the field's response): 5.7 min on 16 vCPUs (AMD EPYC)."]}}